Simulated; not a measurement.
{"formula": "Mg4PdZn3", "space_group": "P4/mmm", "property": "relaxed structure and formation energy", "method": {"name": "r²SCAN", "program": "dft", "known_error": "On alloys and other crystals with few anions or none in our tests, it missed measured formation enthalpies by 0.05 eV per atom and volumes by 1.5% on average. Its competing phases and elements may have used any of our builds. Put on one zero, their energies agreed within 0.13 meV per atom in nine of ten, but about one magnetic run in fifty ended in another state."}, "notes": ["A learned potential took the relaxation's first steps, and DFT finished it. No distortion of lower symmetry was looked for, except any that an order of spins or orbitals brings, so the crystal may be unstable against one.", "The hull is built from a list of measured and predicted phases of these elements, in the same method. Most of those were relaxed by a learned potential and then loosely by DFT, which in a few left the potential's cell as it was.", "In our tests the cohesive energies of 22 transition metals missed by 0.4 eV per atom on average, and a compound carries its elements' errors in proportion.", "The states at the Fermi level are averaged over about 0.1 eV.", "A label such as Mg1 counts that element's sites, in the structure's order.", "The formation energy is relative to hcp Mg, fcc Pd (ferromagnetic in r²SCAN, unlike the real metal; the moments lower that metal by about 10 meV per Pd atom) and hcp Zn.", "Our list of phases has no other structure of this formula, so none was compared."], "values": {"formation_energy_eV_per_atom": -0.253, "energy_above_hull_meV_per_atom": 56, "cohesive_energy_eV_per_atom": 2.17, "band_gap_eV": 0.0, "states_at_fermi_level_per_eV_per_atom": 0.28, "unenhanced_sommerfeld_coefficient_mJ_per_K2_per_mol_of_atoms": 0.65, "density_g_per_cm3": 4.91, "volume_Å3_per_atom": 16.89, "magnetic_order": "none", "dimensions_of_bonding": 3, "is_polar": false, "nearest_neighbours_Å": {"Mg–Pd": 2.73, "Mg–Zn": 2.81}, "neighbours": {"Mg1": "4 Pd at 2.73 Å, 4 Zn at 2.81 Å and 5 Mg (1 at 3.02 and 4 at 3.22 Å)", "Mg2": "8 Zn at 2.83 Å and 4 Mg at 3.22 Å", "Pd": "8 Mg at 2.73 Å, 2 Zn at 3.16 Å and 4 Pd at 3.22 Å", "Zn1": "8 Mg at 2.83 Å and 4 Zn at 3.22 Å", "Zn2": "8 Mg (4 at 2.81 and 4 at 2.83 Å), 1 Pd at 3.16 Å and 4 Zn at 3.22 Å"}, "lowest_mixture_of_other_formulas": [{"formula": "Mg4PdZn", "space_group": "I422", "share_of_atoms": 0.5, "formation_energy_eV_per_atom": -0.331, "structure_is_from": "Alexandria"}, {"formula": "Mg2PdZn3", "space_group": "R-3m", "share_of_atoms": 0.25, "formation_energy_eV_per_atom": -0.409, "structure_is_from": "Alexandria"}, {"formula": "MgZn2", "space_group": "P6_3/mmc", "share_of_atoms": 0.25, "formation_energy_eV_per_atom": -0.165, "structure_is_from": "the Materials Project"}], "energy_above_that_mixture_meV_per_atom": 56}, "structure": {"cell": {"a": 3.215, "c": 13.073}, "sites": [["Mg", "2g", 0, 0, 0.1156], ["Mg", "2g", 0, 0, 0.3713], ["Pd", "1c", 0.5, 0.5, 0], ["Zn", "1d", 0.5, 0.5, 0.5], ["Zn", "2h", 0.5, 0.5, 0.2419]], "relaxed_in": "r²SCAN", "before_relaxation": {"source": "a calculated one from the Alexandria database", "space_group": "P4/mmm", "cell": {"a": 3.301, "c": 12.818}, "sites": [["Mg", "2g", 0, 0, 0.1153], ["Mg", "2g", 0, 0, 0.3733], ["Pd", "1c", 0.5, 0.5, 0], ["Zn", "1d", 0.5, 0.5, 0.5], ["Zn", "2h", 0.5, 0.5, 0.2424]]}}, "notes_on_the_results": {"notes": ["No lower state came from starting with parallel spins."]}, "run_times": {"relaxation_and_ground_state": ["The learned potential PET-MAD, first guess at the structure, which DFT may not use (8 atoms): 12 s on 4 vCPUs (AMD EPYC).", "r²SCAN single point, 5 runs (8 atoms): from 8 s (256 k-points, light settings) to 13 s (676 k-points) on 4 vCPUs (AMD EPYC), summing to 54 s.", "r²SCAN relaxation (8 atoms, 256 k-points, 5 steps): 13 s on 4 vCPUs (AMD EPYC).", "r²SCAN relaxation (8 atoms, 676 k-points, 9 steps): 18 s on 16 vCPUs (AMD EPYC).", "r²SCAN single point with band energies (8 atoms, 324 k-points, bands at 175 k-points): 14 s on 4 vCPUs (AMD EPYC).", "Together these used 11 vCPU-minutes."]}}